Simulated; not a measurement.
{"formula": "Tb3FeAlS7", "space_group": "P6_3", "property": "spontaneous polarisation and its reversal", "method": {"name": "r²SCAN, by the Berry phase along a path from a relaxed non-polar structure, at 0 K", "program": "Our DFT code, with our own scripts for that structure, the path, the branch and the barrier", "known_error": "The error of these figures isn't known, since our tests against measurement counted no such run."}, "notes": ["Of six far references that were found, DFT was given only the two that a learned potential, PET-OMat, chose after relaxing each itself. No value here is the potential's.", "References were sought only in the crystal's primitive cell. An antipolar order that needs a larger cell wasn't tried, and could lie far lower, even below the crystal.", "The search can miss a real ferroelectric, as in our tests it did NaNO₂, which reverses by turning its groups.", "The remaining notes are on the crystal's structure and ground state.", "Tb is calculated as trivalent, with its 4f electrons held in the core, so their moment and levels are left out. Its PAW file is pslibrary's, regenerated with an added f projector that was set by agreement with VASP.", "r²SCAN can choose the wrong magnetic order, or give one to a crystal that really has none."], "caution": "Some of these results are doubtful; see the notes after them.", "values": {"spontaneous_polarisation_μC_per_cm2": null, "switching_barrier_upper_bound_meV_per_atom": null, "polar_well_depth_upper_bound_meV_per_atom": null, "ideal_switching_field_upper_bound_MV_per_cm": null}, "structure": {"cell": {"a": 9.633, "c": 6.147}, "sites": [["Tb", "6c", 0.1542, 0.3776, 0], ["Fe", "2a", 0, 0, 0.1731], ["Al", "2b", "1/3", "2/3", 0.5761], ["S", "2b", "1/3", "2/3", 0.2133], ["S", "6c", 0.1018, 0.2374, 0.4138], ["S", "6c", 0.0914, 0.5698, 0.7296]], "relaxed_in": "r²SCAN", "starting_structure": "a calculated one from the Materials Project"}, "ground_state": {"method": "r²SCAN", "program": "our DFT code", "energy_above_hull_meV_per_atom": 13, "magnetic_order_without_4f_moments": "antiferromagnetic", "kind_of_order_is_decided_in_this_method": false}, "notes_on_the_results": {"notes": ["This run failed a check, so its figures are only in these notes, as calculated, and aren't given as values. The route that was found is so long and so high that it says little of the crystal's own polarisation.", "The polarisation came out as 34.6 μC/cm², along +c. The polarisation is the change from the reference, a non-polar structure halfway to the reversed crystal, on the one branch that the Berry phase follows over 10 points of a path from there to the crystal, which are interpolated and not relaxed. It is the charge that this route carries, and one that moves other atoms, or turns whole molecules, can give another size or the opposite sign.", "Relaxed with its symmetry held, the reference has space group P-1, and came out 203 meV per atom above the crystal.", "With its own axes and origin, it has a = 6.403 Å, b = 9.267 Å, c = 9.466 Å, alpha = 61.95°, beta = 88.75° and gamma = 84.75°, with Tb at 2i (0.1823, 0.7936, 0.7969), Tb at 2i (0.2995, 0.8162, 0.3995), Tb at 2i (0.3052, 0.365, 0.8173), Fe at 1a (0, 0, 0), Fe at 1d (0.5, 0, 0), Al at 2i (0.2469, 0.4424, 0.222), S at 1b (0, 0, 0.5), S at 1c (0, 0.5, 0), S at 1e (0.5, 0.5, 0), S at 1h (0.5, 0.5, 0.5), S at 2i (0.0388, 0.6075, 0.6223), S at 2i (0.2092, 0.1079, 0.1161), S at 2i (0.2567, 0.7297, 0.1398), S at 2i (0.2912, 0.0991, 0.7666) and S at 2i (0.4624, 0.2089, 0.362).", "From the reference to the crystal, the crystal's sites move along the polarisation by Tb +0.31, Fe −0.16, Al +0.78, S1 +0.09, S2 −0.22 and S3 +0.19 Å, measured from the mean of the S atoms. The largest shift in any direction is 1.46 Å, of Al.", "Barrier to reversal: 203 meV per atom, since the reference is the top of the path. Another route could be easier.", "Ideal switching field: 114 MV/cm, from the path's steepest slope of the energy against the polarisation, with the whole crystal turning over at once. Real crystals switch at far lower fields, by moving the walls between domains, if they don't break down first.", "The path has a gap at every point that was calculated, and the reference's is 0.77 eV.", "Another reference, in space group P-1, lies 237 meV per atom above the crystal. Its unrelaxed path's barrier is 292 meV per atom. By that route the polarisation would be 54.5 μC/cm² along +c, since other atoms end in other places, and so more or less charge is carried across the crystal.", "The search found only far references, which take a large shear, or a shift of over 1.2 Å for some atom or 0.56 Å as a root mean square. A real crystal may well not switch by so long a route.", "The remaining notes are on the crystal's structure and ground state.", "The crystal's relaxation moved far from the starting structure.", "The magnetic order is undecided, since the states that were compared may fill their orbitals differently.", "A distortion to a lower symmetry strains the crystal by up to 0.5% and shifts atoms by up to 0.04 Å, which is averaged out in the structure that is given.", "Without a U, the gap in r²SCAN of a compound with moments on an open d shell can be several times too narrow."]}, "run_times": {"this_property": ["The learned potential PET-OMat, screening of polarisation-switching paths (24 atoms, 6 paths): 30 s on 4 vCPUs (Intel Xeon).", "Our DFT code, r²SCAN relaxation, 4 runs (24 atoms, 45 k-points, spin-polarised): from 48 s (2 steps) to 11 min (16 steps) on 16 vCPUs (Intel Xeon), summing to 14 min.", "Our DFT code, r²SCAN single point, 2 runs (24 atoms, 80 k-points, spin-polarised): 55 s to 2.0 min each on 16 vCPUs (Intel Xeon).", "Our DFT code, r²SCAN single point with band energies, 6 runs (24 atoms, 80 k-points, spin-polarised): from 1.7 min (bands at 45 k-points) to 2.7 min (bands at 160 k-points) on 16 vCPUs (Intel Xeon), summing to 13 min.", "Our DFT code, r²SCAN single point with Berry-phase polarisation, 20 runs (24 atoms, 45 k-points, spin-polarised): 27 s to 2.2 min each on 16 vCPUs, summing to 23 min.", "Together these used 14 vCPU-hours."]}}